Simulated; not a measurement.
{"material": "amorphous SiO₂/largely crystalline HfO₂ with an oxide layer of Pm, at 10.9×10¹⁴ cations/cm²", "family": "thinner and thicker dipole layers between amorphous silica and largely crystalline hafnia", "design": {"dopant": "Pm", "codopant": null, "share": 50, "cations": 12}, "added_cations_1e14_per_cm2": {"Pm": 10.88}, "method": "Learned potentials made this structure. NEP89 quenched the two films, and PET-MAD relaxed them, and then, with every mass set to 25 u, melted the middle of the stack at 5000 K, held it at 3200 K for 4.5 ps, cooled it to 1400 K in 9 ps and then to 100 K, and relaxed it. r²SCAN in our DFT code at 500 eV (PAW, Γ point, dipole correction) then relaxed it for up to 12 steps, towards 0.12 eV/Å. Atoms tagged 0 stayed where the potentials put them, and those tagged 2 moved as one body. The undoped stacks' and crystalline oxides' values were calculated beforehand in our DFT code, with the same PAW files. A threshold shift is the vacuum step of a blank, which is the same stack with a layer of HfO₂, less this stack's. The learned potential is poor for open 4f shells, so it melted La in place of Pm, and only the DFT relaxation tells the two apart. There Pm is trivalent, with its 4f electrons held in the core, so their levels are left out of the gap. The blank's layer has as many cations as this one. What HSE06 adds to the blank is taken from a blank with eight. No cell was tested for whether bonds still join the silica to the hafnia.", "check_against_measurements": "At this dose the method failed its check. With La, Al and Y, mean shifts from the blank were 0.37 V off, where predicting no shift gives 0.29, though the three came out in the measured order. From the stack with no layer, which wasn't the check's zero, they were 0.20 V off. The measured values were interpolated or scaled from other doses, and the other elements and quantities are unchecked at this one. No measured shift was compared for Pm.", "limits": "There is no silicon channel, gate metal or fixed charge, and the layer was put at the interface by hand. The potentials have no explicit long-range electrostatics. PET-MAD's energies favour large dipoles more than r²SCAN's do, so it probably exaggerates differences between layers. The slab's free faces can set its gap. The melt's height is fixed by an assumed volume for each oxide, which the added thickness mostly repeats.", "note": "This is one small glass. Its step scatters from glass to glass by 0.6 to 1.2 V, depending on the layer, so only the mean of many is a prediction. A state's shares are as our DFT code divides it among the atoms, and another division would give other shares.", "caution": "Some of these results are doubtful; see the notes after them.", "zero_of_the_shifts": "The blank only adds HfO₂ to HfO₂, which should shift nothing, yet its vacuum step lies 0.41 ± 0.05 V from that of the stack with no layer, for an unknown cause. So the zero of these shifts is unsure by about that much, and those from the blank were mostly more negative than the measured ones.", "threshold_shift_of_all_cells_V": {"mean": -0.833, "standard_error": 0.078, "cells": 128, "mean_from_the_stack_with_no_layer": -0.423}, "r2SCAN": {"vacuum_step_hafnia_less_silica_eV": -1.097, "slab_gap_eV": 4.448, "highest_filled_state_shares": {"O": 0.95, "Si": 0.0, "Hf": 0.04, "Pm": 0.0}, "lowest_empty_state_shares": {"O": 0.54, "Si": 0.03, "Hf": 0.19, "Pm": 0.23}, "threshold_shift_V": -0.734, "largest_force_left_eV_per_angstrom": 1.734, "dopants": {"Pm": {"effective_coordination_number": 5.42, "oxygen_bond_angstrom": 2.358, "share_of_its_oxygens_on_Si": 0.44, "share_of_its_oxygens_on_Hf": 0.63}}, "Si_O_Si_bridges": 39, "oxygens_on_one_Si": 18, "O_O_bonds": 0}, "structure_from_the_learned_potentials": {"cell_angstrom": [10.5, 10.5, 31.0], "elements": "O Si O Si O O O Si Si Si Si O O O O O O O Si O O O O O O O O Si Si O O O Si Si Si Si O O O O O Si O Si Si O O Si O O O Si Si Si O O Si O O O O O O O O O O Si Si O O Si O O O Hf Hf O O O O Hf Hf O O Hf O O O Hf Hf O Hf O O O O O O Hf Hf Hf O Hf Hf O O O O O O O O O Hf Hf Hf O O O O Hf Hf O O O Hf O O Hf O Hf Hf O Hf O O O O Hf O O O O O Pm O O O Pm O O Pm O O O Pm O O Pm O O O O Pm Pm O O Pm Pm O Pm Pm Pm", "tags": "000111001000100001110011001000101100001100001110000111111100111110111110122111221122221221111121112222111211111111122221222222111121212122122222111111111111111111111111111111", "positions_angstrom": [[5.39, 8.342, 5.866], [2.246, 3.444, 5.95], [2.34, 6.485, 7.934], [3.62, 9.098, 10.903], [9.037, 5.37, 10.57], [6.377, 10.393, 14.458], [1.194, 2.421, 5.232], [0.856, 8.887, 6.448], [7.868, 4.376, 10.11], [4.861, 2.137, 6.564], [2.404, 6.354, 6.305], [0.125, 1.775, 7.557], [9.641, 9.36, 10.44], [1.341, 10.381, 6.011], [5.27, 7.155, 8.182], [6.27, 3.005, 6.576], [5.158, 4.375, 8.425], [3.843, 1.788, 19.74], [2.653, 1.711, 10.857], [8.231, 4.435, 13.242], [3.773, 2.955, 5.657], [7.704, 4.504, 8.46], [10.446, 8.12, 12.657], [3.579, 3.059, 10.4], [3.962, 6.274, 5.936], [1.108, 8.76, 8.046], [2.527, 8.207, 10.064], [6.443, 4.4, 7.429], [5.823, 9.786, 6.48], [7.312, 9.922, 5.891], [7.499, 0.279, 10.235], [1.628, 7.661, 5.71], [6.736, 4.907, 12.753], [7.612, 0.411, 13.545], [0.986, 2.712, 8.537], [5.941, 8.342, 9.037], [6.418, 5.698, 6.437], [5.719, 9.681, 8.108], [3.367, 0.246, 10.736], [0.216, 0.173, 12.512], [4.353, 1.982, 8.116], [0.433, 1.247, 6.054], [5.031, 0.62, 6.006], [8.786, 10.09, 6.444], [9.764, 9.444, 12.07], [5.1, 8.647, 10.377], [3.57, 8.78, 12.472], [1.553, 7.498, 8.948], [9.752, 8.802, 6.18], [9.444, 0.815, 5.592], [1.853, 4.984, 5.615], [3.668, 1.552, 18.118], [0.109, 5.127, 10.281], [9.5, 7.993, 16.24], [8.268, 9.662, 12.73], [2.187, 2.183, 12.319], [7.166, 1.706, 10.843], [5.971, 2.371, 10.04], [0.121, 3.906, 9.185], [8.699, 10.322, 8.059], [7.528, 8.27, 9.34], [6.631, 4.813, 11.068], [5.482, 4.004, 13.295], [0.503, 6.575, 9.695], [1.469, 1.758, 9.749], [2.088, 3.343, 7.549], [3.165, 3.003, 17.624], [8.384, 9.663, 9.486], [4.736, 3.03, 9.263], [8.348, 2.837, 10.622], [6.895, 1.451, 12.424], [5.295, 6.881, 6.58], [0.851, 3.988, 14.294], [7.794, 0.541, 25.764], [7.466, 9.291, 23.95], [4.61, 5.884, 21.554], [1.709, 3.286, 15.996], [6.132, 0.465, 21.988], [10.235, 0.546, 25.713], [4.937, 9.297, 23.754], [5.74, 7.146, 17.082], [8.542, 3.376, 17.307], [1.104, 4.041, 24.239], [2.543, 4.04, 25.765], [4.984, 7.545, 25.712], [8.94, 5.791, 25.339], [6.142, 4.109, 22.173], [7.794, 4.041, 25.768], [2.217, 2.291, 23.951], [10.338, 2.261, 21.666], [1.867, 6.981, 16.275], [0.985, 2.01, 20.019], [7.324, 4.324, 20.533], [0.292, 8.959, 15.801], [2.544, 0.54, 25.765], [2.711, 5.282, 16.699], [5.868, 5.664, 19.913], [0.978, 0.5, 22.145], [7.466, 2.292, 23.952], [3.688, 5.79, 25.34], [3.689, 9.289, 25.339], [6.354, 4.042, 24.24], [2.142, 7.859, 18.124], [10.139, 5.681, 21.631], [10.037, 9.449, 21.625], [2.216, 9.291, 23.951], [3.641, 0.579, 21.909], [5.957, 7.529, 22.077], [7.893, 4.704, 18.569], [0.692, 5.972, 19.966], [1.714, 6.726, 14.232], [3.705, 3.967, 21.407], [6.334, 2.586, 20.113], [3.346, 8.382, 15.684], [4.876, 2.282, 21.595], [1.103, 0.541, 24.24], [8.94, 2.291, 25.341], [10.235, 4.046, 25.709], [10.189, 2.298, 23.755], [0.57, 7.569, 21.999], [7.795, 7.541, 25.765], [1.104, 7.541, 24.237], [8.939, 9.291, 25.34], [2.544, 7.539, 25.763], [10.188, 9.3, 23.753], [10.187, 5.8, 23.754], [4.86, 9.208, 21.595], [0.827, 9.439, 20.064], [8.557, 8.934, 20.512], [2.039, 7.575, 20.192], [2.216, 5.79, 23.951], [2.278, 0.428, 20.463], [6.353, 7.541, 24.239], [3.4, 9.246, 20.07], [6.353, 0.54, 24.239], [3.389, 7.503, 21.806], [7.466, 5.79, 23.953], [10.235, 7.546, 25.71], [5.903, 9.15, 19.712], [3.689, 2.29, 25.341], [4.939, 2.297, 23.756], [4.984, 4.045, 25.712], [4.985, 0.542, 25.711], [4.937, 5.8, 23.755], [6.435, 6.437, 13.22], [2.082, 4.114, 19.66], [1.21, 1.386, 15.748], [8.383, 7.738, 15.093], [8.633, 1.37, 14.33], [1.848, 9.221, 13.87], [8.633, 1.57, 18.019], [3.401, 6.052, 19.722], [0.175, 0.254, 17.418], [0.808, 4.755, 11.679], [10.302, 6.551, 16.324], [6.731, 3.596, 16.362], [2.971, 4.435, 13.013], [4.886, 0.922, 17.291], [3.443, 3.182, 14.834], [5.091, 5.097, 17.663], [9.165, 3.718, 21.008], [8.333, 6.124, 21.044], [0.022, 3.589, 17.137], [0.912, 4.069, 22.104], [5.543, 2.283, 14.944], [7.552, 7.418, 19.219], [2.459, 0.438, 18.207], [9.026, 0.79, 21.444], [4.212, 8.998, 17.808], [10.235, 2.464, 12.93], [8.934, 8.665, 17.594], [7.383, 0.489, 19.834], [6.052, 8.012, 14.678], [9.959, 6.109, 13.737]]}, "structure_after_r2SCAN": {"cell_angstrom": [10.5, 10.5, 31.0], "elements": "O Si O Si O O O Si Si Si Si O O O O O O O Si O O O O O O O O Si Si O O O Si Si Si Si O O O O O Si O Si Si O O Si O O O Si Si Si O O Si O O O O O O O O O O Si Si O O Si O O O Hf Hf O O O O Hf Hf O O Hf O O O Hf Hf O Hf O O O O O O Hf Hf Hf O Hf Hf O O O O O O O O O Hf Hf Hf O O O O Hf Hf O O O Hf O O Hf O Hf Hf O Hf O O O O Hf O O O O O Pm O O O Pm O O Pm O O O Pm O O Pm O O O O Pm Pm O O Pm Pm O Pm Pm Pm", "tags": "000111001000100001110011001000101100001100001110000111111100111110111110122111221122221221111121112222111211111111122221222222111121212122122222111111111111111111111111111111", "positions_angstrom": [[5.39, 8.342, 5.866], [2.246, 3.444, 5.95], [2.34, 6.485, 7.934], [3.631, 9.14, 10.853], [9.038, 5.343, 10.63], [6.358, 10.113, 14.271], [1.194, 2.421, 5.232], [0.856, 8.887, 6.448], [7.854, 4.376, 10.114], [4.861, 2.137, 6.564], [2.404, 6.354, 6.305], [0.125, 1.775, 7.557], [9.661, 9.24, 10.344], [1.341, 10.381, 6.011], [5.27, 7.155, 8.182], [6.27, 3.005, 6.576], [5.158, 4.375, 8.425], [3.702, 1.106, 19.263], [2.68, 1.697, 10.758], [7.892, 4.548, 13.242], [3.773, 2.955, 5.657], [7.704, 4.504, 8.46], [10.387, 7.824, 12.507], [3.535, 3.096, 10.336], [3.962, 6.274, 5.936], [1.108, 8.76, 8.046], [2.532, 8.2, 10.061], [6.443, 4.4, 7.429], [5.823, 9.786, 6.48], [7.312, 9.922, 5.891], [7.553, 0.259, 10.264], [1.628, 7.661, 5.71], [6.416, 4.818, 12.628], [7.643, 0.272, 13.56], [0.986, 2.712, 8.537], [5.941, 8.342, 9.037], [6.418, 5.698, 6.437], [5.719, 9.681, 8.108], [3.446, 0.277, 10.578], [0.498, -0.186, 12.354], [4.353, 1.982, 8.116], [0.433, 1.247, 6.054], [5.031, 0.62, 6.006], [8.786, 10.09, 6.444], [9.863, 9.226, 11.952], [5.109, 8.64, 10.372], [3.577, 8.936, 12.431], [1.553, 7.498, 8.948], [9.752, 8.802, 6.18], [9.444, 0.815, 5.592], [1.853, 4.984, 5.615], [3.481, 0.981, 17.644], [0.107, 5.118, 10.267], [9.311, 7.66, 15.874], [8.479, 9.716, 12.686], [2.201, 2.116, 12.222], [7.165, 1.679, 10.861], [5.908, 2.281, 10.097], [0.121, 3.906, 9.185], [8.699, 10.322, 8.059], [7.524, 8.254, 9.313], [6.548, 4.84, 10.944], [5.254, 3.702, 12.949], [0.479, 6.565, 9.655], [1.462, 1.715, 9.7], [2.088, 3.343, 7.549], [2.951, 2.49, 17.32], [8.386, 9.637, 9.465], [4.75, 3.026, 9.268], [8.297, 2.833, 10.606], [6.963, 1.376, 12.464], [5.295, 6.881, 6.58], [0.717, 3.839, 14.15], [7.729, -0.192, 25.217], [7.4, 8.558, 23.404], [4.606, 5.147, 21.025], [1.618, 3.006, 15.694], [6.069, -0.27, 21.46], [10.169, -0.188, 25.166], [4.872, 8.564, 23.207], [5.523, 6.68, 16.708], [8.211, 2.538, 16.555], [1.038, 3.307, 23.692], [2.478, 3.306, 25.219], [4.919, 6.812, 25.166], [8.874, 5.058, 24.792], [6.118, 3.418, 21.597], [7.728, 3.307, 25.221], [2.151, 1.557, 23.404], [10.21, 1.533, 21.131], [1.776, 6.543, 15.899], [0.837, 1.321, 19.458], [7.272, 3.556, 19.868], [-0.008, 8.784, 15.535], [2.479, -0.194, 25.218], [2.576, 4.813, 16.27], [5.807, 4.924, 19.307], [0.879, -0.204, 21.614], [7.401, 1.559, 23.405], [3.623, 5.057, 24.793], [3.624, 8.556, 24.792], [6.288, 3.309, 23.694], [2.149, 7.214, 17.743], [10.017, 4.947, 21.08], [9.918, 8.698, 21.093], [2.151, 8.558, 23.404], [3.553, -0.134, 21.391], [5.911, 6.806, 21.497], [7.899, 3.84, 17.951], [0.677, 5.174, 19.48], [1.756, 6.374, 13.854], [3.677, 3.239, 21.008], [6.284, 1.778, 19.596], [3.197, 8.021, 15.394], [4.844, 1.532, 21.061], [1.037, -0.192, 23.693], [8.874, 1.558, 24.794], [10.169, 3.313, 25.163], [10.123, 1.565, 23.208], [0.489, 6.822, 21.475], [7.729, 6.807, 25.218], [1.038, 6.808, 23.69], [8.874, 8.557, 24.793], [2.478, 6.806, 25.216], [10.122, 8.567, 23.207], [10.122, 5.066, 23.207], [4.773, 8.512, 21.074], [0.751, 8.674, 19.597], [8.376, 8.184, 20.106], [1.963, 6.823, 19.731], [2.151, 5.056, 23.404], [2.135, -0.287, 19.96], [6.288, 6.808, 23.692], [3.289, 8.561, 19.61], [6.288, -0.193, 23.692], [3.345, 6.763, 21.29], [7.401, 5.057, 23.406], [10.17, 6.813, 25.163], [5.78, 8.512, 19.179], [3.624, 1.557, 24.794], [4.873, 1.563, 23.21], [4.918, 3.312, 25.165], [4.919, -0.191, 25.164], [4.872, 5.066, 23.209], [5.721, 6.212, 13.106], [2.089, 3.359, 19.464], [1.057, 1.168, 14.931], [8.261, 7.391, 14.652], [8.54, 1.236, 14.538], [1.779, 8.81, 13.7], [8.377, 0.855, 17.51], [3.359, 5.269, 19.227], [0.049, 0.189, 16.829], [0.848, 4.731, 11.626], [10.231, 6.269, 15.84], [6.234, 3.024, 15.973], [2.854, 4.383, 12.888], [4.622, 0.337, 16.741], [3.296, 2.883, 14.562], [4.801, 4.586, 17.198], [8.989, 3.026, 20.735], [8.278, 5.387, 20.335], [-0.244, 2.679, 16.559], [0.854, 3.323, 21.547], [5.239, 1.889, 14.398], [7.321, 6.765, 18.768], [2.249, -0.132, 17.663], [8.95, 0.06, 20.838], [4.063, 8.502, 17.442], [10.55, 1.875, 13.166], [8.544, 8.011, 17.245], [7.325, -0.29, 19.34], [6.01, 7.757, 14.579], [9.866, 5.778, 13.423]]}, "notes_on_the_results": {"known_limit": "Where our DFT code holds a lanthanide's 4f shell in the core, it uses pslibrary's PAW files with an added f projector. That projector was set by agreement with VASP, so a repeat in VASP isn't wholly independent. "}, "run_times": ["melt and quench of 2 cells with the learned potential PET-MAD, 64 runs (174 atoms): 4,081 to 6,000 s each on 4 vCPUs (AMD EPYC).", "r²SCAN relaxation in our DFT code, 128 runs (174 atoms): 169 to 997 s each on 16 vCPUs (AMD EPYC, Intel Xeon).", "HSE06 single point in our DFT code, 4 runs (174 atoms): 548 to 1,548 s each on 16 vCPUs (AMD EPYC, Intel Xeon)."]}